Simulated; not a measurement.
{"formula": "Cs2Rb2PuO6", "space_group": "C2/m", "property": "relaxed structure and formation energy", "method": {"name": "r²SCAN", "program": "dft", "known_error": "On compounds of Pa to Cm in our tests, with or without rVV10, it missed over 50 measured formation enthalpies by 0.07 to 0.08 eV per atom and 147 volumes by 2.2% on average."}, "notes": ["A learned potential took the relaxation's first steps, and DFT finished it. No distortion of lower symmetry was looked for, except any that an order of spins or orbitals brings, so the crystal may be unstable against one.", "The values with spin–orbit coupling rest on a further run, with no atom moved. All the others leave it out. With Pa to Cm we haven't tested the coupling's effect on the formation energy against measurement, and it can differ much between functionals and between programs.", "The hull is built from a list of measured and predicted phases of these elements, in the same method. Most of those were relaxed by a learned potential and then loosely by DFT, which in a few left the potential's cell as it was.", "In our tests the cohesive energies of Th to Cm missed by up to 1 eV per atom.", "The density takes Pu's mass number as 244.", "A label such as O1 counts that element's sites, in the structure's order.", "The formation energy is relative to bcc Cs, bcc Rb, distorted δ-Pu (not its usual form, antiferromagnetic in r²SCAN, unlike the real metal) and O₂ molecules.", "Our list of phases has no other structure of this formula, so none was compared.", "Plutonium has no stable isotope, so this crystal is radioactive.", "Its two gaps alone don't show whether spin–orbit coupling has inverted the bands.", "Where empty 5f levels set the gap, that in r²SCAN can be far narrower than a hybrid functional's, and we haven't tested it against measurement.", "With spin–orbit coupling a gap in r²SCAN is usually too narrow, unless the bands are inverted, so it needn't be nearer the real one than the gap without."], "structure": {"cell": {"a": 7.037, "b": 11.195, "c": 6.938, "beta": 110.07}, "sites": [["Cs", "4g", 0, 0.1824, 0], ["Rb", "4h", 0, 0.3449, 0.5], ["Pu", "2c", 0, 0, 0.5], ["O", "4i", 0.1648, 0, 0.318], ["O", "8j", 0.1728, 0.1256, 0.6697]], "relaxed_in": "r²SCAN", "before_relaxation": {"source": "a calculated one from the Alexandria database", "space_group": "C2/m", "cell": {"a": 7.09, "b": 11.377, "c": 7.033, "beta": 109.08}, "sites": [["Cs", "4g", 0, 0.1762, 0], ["Rb", "4h", 0, 0.3438, 0.5], ["Pu", "2c", 0, 0, 0.5], ["O", "4i", 0.1681, 0, 0.319], ["O", "8j", 0.1695, 0.1248, 0.6684]]}}, "values": {"formation_energy_eV_per_atom": -1.96, "energy_above_hull_meV_per_atom": 106, "cohesive_energy_eV_per_atom": 4.06, "band_gap_eV": 0.76, "gap_is_direct": true, "least_direct_gap_eV": 0.76, "density_g_per_cm3": 5.03, "volume_Å3_per_atom": 23.34, "magnetic_order": "none", "formation_energy_with_spin_orbit_eV_per_atom": -2.03, "band_gap_with_spin_orbit_eV": 0.47, "least_direct_gap_with_spin_orbit_eV": 0.47, "dimensions_of_bonding": 3, "is_polar": false, "nearest_neighbours_Å": {"Pu–O": 1.96, "Rb–O": 2.81, "Cs–O": 2.94}, "neighbours": {"Cs": "6 O (2 at 2.94, 2 at 3.01 and 2 at 3.40 Å)", "Rb": "6 O (2 at 2.81, 2 at 2.85 and 2 at 2.94 Å)", "Pu": "6 O (4 at 1.96 and 2 at 1.99 Å) [PuO₆ octahedron]", "O1": "1 Pu at 1.99 Å, 2 Rb at 2.85 Å and 2 Cs at 2.94 Å", "O2": "1 Pu at 1.96 Å, 2 Rb at 2.81 and 2.94 Å and 2 Cs at 3.01 and 3.40 Å"}, "shortest_distances_of_other_pairs_Å": {"Rb–Rb": 3.47, "Cs–Cs": 3.83, "Rb–Pu": 3.86, "Cs–Rb": 3.92}, "lowest_mixture_of_other_formulas": [{"formula": "CsRb2PuO5", "space_group": "Immm", "share_of_atoms": 0.545, "formation_energy_eV_per_atom": -2.261, "structure_is_from": "Alexandria"}, {"formula": "Cs5PuO6", "space_group": "C2/m", "share_of_atoms": 0.218, "formation_energy_eV_per_atom": -2.05, "structure_is_from": "Alexandria"}, {"formula": "Rb5PuO6", "space_group": "C2/m", "share_of_atoms": 0.145, "formation_energy_eV_per_atom": -2.052, "structure_is_from": "Alexandria"}, {"formula": "CsO2", "space_group": "C2/c", "share_of_atoms": 0.091, "formation_energy_eV_per_atom": -0.957, "structure_is_from": "our own calculations"}], "energy_above_that_mixture_meV_per_atom": 106}, "notes_on_the_results": {"notes": ["No moments survive from a start with parallel spins. The first, coarse run had moments, which died in the relaxation.", "The band gap is direct, at the zone-boundary point k = (0.5, 0.5, −0.5). The conduction bands are as low at the zone-boundary point k = (0, 1, 0.5), to within 0.01 eV. Here k is in the reciprocal axes of the conventional cell."]}, "run_times": {"relaxation_and_ground_state": ["The learned potential PET-OMat, first guess at the structure, which DFT may not use (11 atoms): 7 s on 4 vCPUs (AMD EPYC).", "r²SCAN single point, 4 runs (11 atoms): from 25 s (45 k-points) to 68 s (192 k-points) on 4 vCPUs (Intel Xeon), summing to 3.4 min.", "r²SCAN single point (11 atoms, 32 k-points, spin-polarised): 42 s on 16 vCPUs (Intel Xeon).", "r²SCAN relaxation, 2 runs (11 atoms, 160 k-points, spin-polarised, 7 steps): 3.5 to 5.0 min each on 16 vCPUs (Intel Xeon).", "r²SCAN single point with band energies (11 atoms, 100 k-points, bands at 151 k-points): 18 s on 16 vCPUs (Intel Xeon).", "r²SCAN single point with band energies (11 atoms, 100 k-points, bands at 13 k-points): 41 s on 4 vCPUs (Intel Xeon).", "r²SCAN+SOC single point with band energies, 2 runs (11 atoms, 45 k-points): 34 s (bands at 12 k-points) and 4.0 min (with a search for the band edges over many further k-points) on 16 vCPUs (Intel Xeon).", "Together these used 4.1 vCPU-hours."]}}